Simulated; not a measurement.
{"material": "amorphous Hf₇₅Lu₂₅ oxide", "family": "amorphous high-κ oxides", "design": {"base": "Hf", "second": "Lu", "second_percent": 25, "third": null, "third_percent": 0, "fourth": null, "fourth_percent": 0, "nitrogen": 0}, "nominal_atomic_percent": {"Hf": 26.09, "Lu": 8.7, "O": 65.22}, "method": "The learned potential PET-MAD-S 1.6 cooled 6 melts of about 100 atoms (starting temperature 4200 to 4500 K) at 93 to 300 K/ps, with its pressure corrected to DFT's, to 45% of their starting temperature, and then to 300 K in a few ps. r²SCAN+rVV10 then relaxed each glass's atoms and volume at 0 K. Springs kept the hot anions from pairing. So fast a quench leaves more disorder than a real glass has, and the composition may really crystallise or unmix. VASP then calculated the cells in r²SCAN+rVV10 at one k-point, without spin. A cell counts as relaxed if no force is over 0.15 eV/Å. A learned potential proposes how the ions follow a strain or a field, and directions in which it slides are pinned. That can leave one cell's modulus a fifth too high. The moduli are Voigt's averages, an upper bound. Neighbours are counted within 1.32 times the cation's usual distance to its three nearest anions, and their means are over the cations. The mean bond length averages each kind of bond's median. The formation energy is from the elements' crystals and molecules, whose runs had their own cutoff and k-meshes, with no correction. The electrons' responses are plain r²SCAN's. The spectrum is of independent electrons on a finer mesh, with the empty bands raised by HSE06's shift. Tauc's line is fitted where α is 30,000 to 200,000 per cm, and no gap is given where it ends well below the cells' lowest transitions. The index is at 633 nm, from ε∞ in a finite field, with that spectrum's dispersion.", "check_against_measurements": {"summary": "Against measurements on dense films and bulk glasses of oxides and oxynitrides, this method's mean error, and its root-mean-square error in a change, were: density 1% low and 5% (45 cases); Young's modulus 18% low and 21% (29 cases); index 1% high and 3% (34 cases); dielectric constant κ 3% low and 37% (76 cases); Tauc gap 13% low and 23% (31 cases, and 1 with no value). Over amorphous materials of all sorts, they were 1% high and 2% for 50 bond lengths, and 1% high and 13% for 53 coordination numbers. No formation energy or thermal conductivity was compared.", "properties": {"density": {"bar": "met", "least_change_taken_as_resolved": "12%"}, "Young's modulus": {"bar": "missed, with an error in a change of 21% (23% among films), against a bar of 11% and 64% for predicting no change", "least_change_taken_as_resolved": "26%"}, "refractive index": {"bar": "missed, with an error in a change of 4.1% among films, against a bar of 3.5% and 19% for predicting no change", "least_change_taken_as_resolved": "7%"}, "dielectric constant κ": {"bar": "missed, with an error in a change of 37% (45% among films), against a bar of 15% and 90% for predicting no change", "least_change_taken_as_resolved": "57%"}, "Tauc gap": {"bar": "missed, with an error in a change of 23%, against a bar of 9% and 39% for predicting no change", "least_change_taken_as_resolved": "26%"}, "mean bond length": {"bar": "missed, with an error in a change of 2.7% among films, against a bar of 2% and 22% for predicting no change", "least_change_taken_as_resolved": "4%"}, "mean coordination number": {"bar": "missed, with an error in a change of 13% (15% among films), against a bar of 10% and 69% for predicting no change", "least_change_taken_as_resolved": "17%"}}}, "density_g_per_cm3": {"mean": 9.401, "standard_error": 0.066, "cells": 6}, "youngs_modulus_gpa": {"mean": 136.865, "standard_error": 5.873, "cells": 6}, "refractive_index": {"mean": 2.055, "standard_error": 0.007, "cells": 4}, "static_dielectric_constant": {"mean": 18.259, "standard_error": 0.511, "cells": 4}, "tauc_gap_ev": {"mean": 5.537, "standard_error": 0.04, "cells": 4}, "mean_coordination": {"mean": 6.26, "standard_error": 0.046, "cells": 6}, "mean_bond_length_angstrom": {"mean": 2.132, "standard_error": 0.002, "cells": 6}, "formation_energy_ev_per_atom": {"mean": -3.744, "standard_error": 0.005, "cells": 6}, "reuss_lower_bound_on_youngs_modulus_gpa": 125.452, "neighbours": {"Hf": {"O": {"number": 6.212, "median_distance_angstrom": 2.092}}, "Lu": {"O": {"number": 6.404, "median_distance_angstrom": 2.25}}, "O": {"Hf": {"number": 2.485, "median_distance_angstrom": 2.092}, "Lu": {"number": 0.854, "median_distance_angstrom": 2.25}}}, "spectrum": {"note": "Near and below the gap it includes the defect states that so fast a quench leaves.", "photon_energy_ev": [4.5, 5.0, 5.5, 6.0, 6.5, 7.0, 7.5, 8.0, 8.5], "epsilon_2": [0.0, 0.0, 0.022, 0.319, 1.236, 2.659, 4.034, 4.864, 5.261]}, "notes_on_the_results": {"remarks": ["2 of the 6 melts showed Bragg peaks at first, and ended amorphous only when cooled again, faster.", "HSE06's highest filled and lowest empty levels at Γ, which may be a defect's, lie 5.50, 5.20, 5.41, 5.59 eV apart in the cells. It puts the six levels on each side of the gap 1.13 eV further apart, on average, than r²SCAN does.", "Tauc's line is fitted to the cells' mean r²SCAN spectrum of independent electrons, raised by that much, where α is 30,000 to 200,000 cm⁻¹. α first reaches 10,000 cm⁻¹ at 5.70 eV and 100,000 cm⁻¹ at 6.35 eV.", "The cells' own indices are 2.074, 2.052, 2.048, 2.045, and those cells' mean density is 9.360 g/cm³."]}, "run_times": ["melt and quench on the learned potential PET-MAD-S 1.6 (with VASP's single points, to correct its pressure), 6 runs (98 to 103 atoms): 3,678 to 25,086 s each on 4 vCPUs (AMD EPYC, Intel Xeon).", "r²SCAN+rVV10 relaxation in VASP, 6 runs (98 to 103 atoms): 1,223 to 3,238 s each on 16 vCPUs (AMD EPYC).", "r²SCAN response to a field in VASP, 4 runs (98 to 103 atoms): 2,653 to 4,739 s each on 16 vCPUs (AMD EPYC).", "r²SCAN+rVV10 force constants in VASP, 4 runs (98 to 103 atoms): 686 to 1,700 s each on 16 vCPUs (AMD EPYC, Intel Xeon).", "r²SCAN+rVV10 elastic constants in VASP, 6 runs (98 to 103 atoms): 1,211 to 3,989 s each on 16 vCPUs (AMD EPYC, Intel Xeon).", "HSE06 levels in VASP, 4 runs (98 to 103 atoms): 312 to 524 s each on 16 vCPUs (AMD EPYC, Intel Xeon).", "r²SCAN optical spectrum in VASP, 4 runs (98 to 103 atoms): 653 to 1,371 s each on 16 vCPUs (AMD EPYC, Intel Xeon)."]}